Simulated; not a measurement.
{"formula": "Cs4BaF6", "space_group": "R-3c", "property": "orbital make-up of the electronic states", "method": {"name": "r²SCAN, with Löwdin's projections of the states", "program": "our DFT code", "known_error": "In our tests on 61 crystals, our DFT code and VASP agreed within 0.05 eV on a centre and 1 point on a share nine times in ten, but another choice of orbitals often changes a share by 10 to 60% of itself, and typically moves a centre by 0.1 eV, or by 0.3 for an early metal's d and 0.7 for a metal's p."}, "notes": ["Our DFT code projects the states on free atoms' orbitals, made orthogonal by Löwdin's method, and our own script averages over energy, so counts and shares are approximate.", "A shell's centre is the mean energy of the middle 80% of its filled states, over all its element's atoms, and its marks are the means around their 10% and 90% points. Its count includes its share of the bonds, so a formally empty shell has one too.", "What a shell has below the lowest energy that is counted, as in the 2s bands of N, O and F, is left out, so its count can be short.", "Energies are from the valence-band top, and states are counted down to −12 eV, or −17 for Cs 5p and Ba 5p. A shell may have gaps between its marks, so its centre is a mean and needn't be a level. Weight in a distant band can pull a mark far out, and the centre too.", "The shares of the highest filled and the lowest empty state are means over any states that are degenerate with them. Those within 0.3 eV can differ, since a flatter band nearby can outweigh that state.", "The empty d shell of Ba is projected on for the shares, and not for the counts.", "The empty d shell of Cs isn't projected on, so the other atoms' shares take in part of that weight.", "The d shell of Ba is wide enough to take in part of the neighbours' states, so its weight in the filled states can be too high.", "These states are calculated without spin–orbit coupling, which would split Ba 5p and Cs 5p.", "The remaining notes are on the crystal's structure and ground state.", "The gap of a halide in r²SCAN is typically 25 to 35% too narrow, by our tests."], "caution": "Some of these results are doubtful; see the notes after them.", "values": {"filled_shells": {"Cs 5p": {"electrons_per_atom": 5.9, "centre_eV": -5.24, "lower_mark_eV": -5.6, "upper_mark_eV": -4.8}, "Ba 5p": {"electrons_per_atom": 5.9, "centre_eV": -8.75, "lower_mark_eV": -8.8, "upper_mark_eV": -7.0}, "F 2p": {"electrons_per_atom": 5.8, "centre_eV": -0.52, "lower_mark_eV": -1.0, "upper_mark_eV": -0.1}}, "shares_within_0.3_eV_of_the_valence_band_top_percent": {"F 2p": 92, "the rest": 7}, "shares_within_0.3_eV_of_the_conduction_band_bottom_percent": {"F 2p": 1, "Ba 5d": 1, "the rest": 98}, "shares_of_the_highest_filled_state_percent": {"F 2p": 93, "the rest": 7}, "shares_of_the_lowest_empty_state_percent": {"Ba 5d": 1, "F 2p": 1, "the rest": 99}}, "structure": {"cell": {"a": 11.637, "c": 14.596}, "sites": [["Cs", "6a", 0, 0, 0.25], ["Cs", "18e", 0.3561, 0, 0.25], ["Ba", "6b", 0, 0, 0], ["F", "36f", 0.0261, 0.1886, 0.3959]], "relaxed_in": "r²SCAN", "starting_structure": "a calculated one from the Alexandria database"}, "ground_state": {"method": "r²SCAN", "program": "our DFT code", "energy_above_hull_meV_per_atom": 54, "magnetic_order": "none"}, "notes_on_the_results": {"notes": ["The highest energy at which Cs 5p holds most of the states is −4.91 eV, and the next band begins 3.90 eV above that. The highest energy at which Ba 5p holds most of the states is −8.71 eV, and the next band begins 2.95 eV above that.", "The rest of the states lies in shells that aren't named, such as most elements' outer s, or in no orbital, as between the atoms. At the conduction-band bottom it is so large that the named shells are a poor description. Most metals' empty p shells aren't projected on, so their neighbours' counts and shares take in part of that weight."]}, "run_times": {"this_property": ["Our DFT code, r²SCAN single point with density of states, 2 runs (22 atoms, 3×3×3 k-mesh, 7×7×7 k-mesh for the density of states): 41 s each on 16 vCPUs (Intel Xeon).", "Of these, the runs added for the analysis of the shells (methods run: r²SCAN) used 11 vCPU-minutes.", "Of these, the runs added for the analysis of the band edges (methods run: r²SCAN) used 11 vCPU-minutes.", "A calculation may also rest on runs that weren't added for it."]}}